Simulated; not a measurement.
{"formula": "Ba2HoTaO6", "space_group": "I4/m", "property": "elastic stiffness", "method": {"name": "r²SCAN, from the stresses under small strains with the atoms relaxed, at 0 K", "program": "our DFT code", "known_error": "In our tests of r²SCAN on semiconductors and insulators without moments, the bulk modulus was typically 6% from the measured one (167 crystals), and the shear modulus 4%, mostly too high (57)."}, "notes": ["The values leave out spin–orbit coupling.", "The remaining notes are on the crystal's structure and ground state.", "Ho is calculated as trivalent, with its 4f electrons held in the core, so their moment and levels are left out. Its PAW file is pslibrary's, regenerated with an added f projector that was set by agreement with VASP.", "The gap in r²SCAN is usually too narrow, but the 4f levels that are left out, above all Pr's and Tb's, can really lie inside a wide gap, and make the real one narrower still.", "With spin–orbit coupling a gap in r²SCAN is usually too narrow, so it needn't be nearer the real one than the gap without.", "The ground state's values with spin–orbit coupling are our DFT code's without it, plus the changes that VASP finds in r²SCAN, since our DFT code can't add it with our PAW files that hold 4f electrons in the core."], "caution": "Some of these results are doubtful; see the notes after them.", "structure": {"cell": {"a": 5.954, "c": 8.454}, "sites": [["Ba", "4d", 0, 0.5, 0.25], ["Ho", "2a", 0, 0, 0], ["Ta", "2b", 0, 0, 0.5], ["O", "4e", 0, 0, 0.2638], ["O", "8h", 0.2423, 0.2856, 0]], "relaxed_in": "r²SCAN", "starting_structure": "a calculated one from the Materials Project"}, "values": {"bulk_modulus_GPa": null, "shear_modulus_GPa": null, "young_modulus_GPa": null, "poisson_ratio": null, "elastically_stable": null, "elastic_constants_GPa": null, "density_g_per_cm3": 7.94}, "ground_state": {"method": "r²SCAN", "program": "our DFT code", "energy_above_hull_meV_per_atom": 0, "magnetic_order_without_4f_moments": "none"}, "notes_on_the_results": {"notes": ["A strain of about 1% moves atoms by up to 0.27 Å, too far for the stresses to be taken as linear in it, so there are no reliable elastic constants. The crystal is very soft along that motion, or unstable. Atoms of the site O2, counting that element's sites in the structure's order, move furthest, one of them roughly along [1−1−1], under the strain ε₃ = −1%, ε₄ = −1.5%, ε₆ = −1.5% (x along a and y in the plane of a and b).", "A linear fit to the stresses all the same gives, in GPa, C₁₁ = 252, C₁₂ = 96.4, C₁₃ = 93.7, C₃₃ = 253, C₄₄ = 73.7, C₆₆ = 89.8, C₁₆ = −2.4 (atoms relaxed under strains of about 1%, x along a and y in the plane of a and b). Hill's mean of those gives a bulk modulus of 147 GPa and a shear modulus of 78.8 GPa. These numbers may be far off, and don't count as results.", "The remaining notes are on the crystal's structure and ground state.", "The ground state's band edges weren't searched for again with spin–orbit coupling, so its gap with that may be too wide."]}, "run_times": {"this_property": ["Our DFT code, r²SCAN relaxation in a fixed cell for the elastic constants, 4 runs (10 atoms, 5×5×5 k-mesh): from 10 s (4 steps) to 44 s (5 steps) on 4 vCPUs, summing to 1.7 min."]}}